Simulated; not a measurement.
{"formula": "Tl3Y3HfS8", "space_group": "R-3m", "property": "Bader charges", "method": {"name": "r²SCAN+rVV10, with Bader's analysis of the density", "program": "our DFT code", "known_error": "In our tests on over 100 crystals, our DFT code's and VASP's mean charges of an element differed by 0.01 e in the median, and by about 0.3 e at most, in perchlorates, where our DFT code's match a calculation with all the electrons."}, "notes": ["A Bader charge is not an oxidation state: in a salt it's usually smaller, and in an alloy it also counts how the atoms share the space.", "Our own script averages the atoms' charges, and gives any maximum of the density on a bond between two like atoms of a non-metal or metalloid to those atoms.", "The values leave out spin–orbit coupling.", "The remaining notes are on the crystal's structure and ground state.", "The gap in r²SCAN+rVV10 is typically 20 to 30% too narrow, by our tests."], "structure": {"cell": {"a": 7.827, "c": 22.537}, "sites": [["Tl", "9d", 0.5, 0, 0.5], ["Y", "9e", 0.5, 0, 0], ["Hf", "3a", 0, 0, 0], ["S", "6c", 0, 0, 0.2667], ["S", "18h", 0.1572, 0.8428, 0.0643]], "relaxed_in": "r²SCAN+rVV10", "starting_structure": "a calculated one from the Alexandria database"}, "values": {"mean_charges_e": {"Tl": 0.65, "Y": 2.02, "Hf": 2.27, "S": -1.28}, "mean_basin_volumes_Å3": {"Tl": 30.2, "Y": 14.4, "Hf": 12.5, "S": 30.3}}, "ground_state": {"method": "r²SCAN+rVV10", "program": "our DFT code", "energy_above_hull_meV_per_atom": 8, "magnetic_order": "none"}, "notes_on_the_results": {"notes": ["The basins leave out 3% of the cell, where the density is under 0.001 electrons per bohr³."]}, "run_times": {"this_property": ["Our DFT code, r²SCAN+rVV10 single point with Bader charges (15 atoms, 100 k-points): 37 s on 4 vCPUs (AMD EPYC)."]}}